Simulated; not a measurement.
{"material": "amorphous Ga₀.₇Al₀.₃O₀.₉₁N₀.₃₉ on GaN", "family": "amorphous insulators on GaN and silicon carbide", "design": {"channel": "GaN", "host": "Ga", "guest": "Al", "share": 0.3, "nitrogen": 0.3}, "what": "one cell of amorphous Ga₀.₇Al₀.₃O₀.₉₁N₀.₃₉", "formula": "Al17Ga39N22O51", "method": "Quenched from the melt with the learned potential PET-MAD, which also gave the vibrations, and relaxed with its cell in r²SCAN (our DFT code). The gap with vibrations is from one snapshot, so its difference from the gap at rest is noisy. A gap is at Γ. It passes over one filled level for every 20 anions, and up to as many empty ones that are spread over fewer than ten atoms. The optical permittivity is from r²SCAN in VASP.", "check_against_measurements": {"summary": "Barriers for holes were compared with 18 photoemission values from three groups, mostly of simple oxides on GaN. A change of insulator within one group's values was 0.63 eV off, against 1.03 eV for predicting no change, but among the metal oxides alone it was hardly better than predicting no change. Barriers for electrons failed the same check (1.6 eV off, no better than no change), and oxynitrides, the interface's own dipole and the other properties are unchecked.", "properties": {"barrier for holes": {"bar": "missed, with an error in a change of 0.63 eV, where 0.5 was allowed and predicting no change gives 1.03", "least_change_taken_as_resolved": "0.65 eV"}}, "failed": {"barrier for electrons": "an error in a change of 1.63 eV, against a bar of 0.50 and 1.60 for predicting no change"}}, "known_limit": "Against 12 measured cases on GaN and SiC, ten of this method's conduction edges were within about 0.8 eV, as often high as low. MgO's was about 3 eV too low, and that of an oxide of Al and Ti 1.5 eV too high. So a change in the barrier for electrons between insulators was no better than predicting none.", "caveats": ["By our own rule, a cell is partly crystallised if its cations' strongest Bragg peak is over half a perfect crystal's. Glassy ones have 0.15 to 0.4 of it, and some lie between.", "The hybrid's gaps of these glasses can miss those of real films by about 2 eV either way. Silica's is 9.9 eV against a measured 8.9 (Afanas'ev and Stesmans, 2000), and MgO's barriers on GaN are 2.3 eV for holes and 0.1 for electrons, against a measured 1.2 and 2.8 (Supardan and colleagues, 2019)."], "quench_ps": 14.1, "partly_crystallised": false, "density_g_cm3": 4.307, "optical_permittivity_zz": 3.591, "gap_ev": {"r2scan": 2.246, "hse06": 3.193, "dielectric_dependent_pbe0": 4.168, "dielectric_dependent_pbe0_with_vibrations": 4.015}, "cations": {"Al": {"anions_around": 4.118, "median_bond_angstrom": 1.797}, "Ga": {"anions_around": 4.128, "median_bond_angstrom": 1.917}}, "largest_force_left_ev_angstrom": 0.038, "structure_from_learned_potential": {"lattice_angstrom": [[11.855, 0.0, 0.0], [0.0, 11.855, 0.0], [0.0, 0.0, 11.855]], "sites_fractional": [["O", 0.914, 0.7734, 0.1659], ["O", 0.2943, 0.5633, 0.6068], ["Al", 0.8029, 0.2169, 0.3428], ["N", 0.8568, 0.3936, 0.0945], ["O", 0.8199, 0.6666, 0.9714], ["Ga", 0.2603, 0.0875, 0.8313], ["O", 0.1765, 0.6893, 0.2654], ["O", 0.0142, 0.5779, 0.0093], ["O", 0.2133, 0.2659, 0.3453], ["Al", 0.7653, 0.0085, 0.7195], ["O", 0.3684, 0.8708, 0.0765], ["Ga", 0.7896, 0.4009, 0.708], ["O", 0.5479, 0.87, 0.2643], ["Al", 0.7951, 0.765, 0.5763], ["O", 0.1417, 0.8444, 0.459], ["Al", 0.0556, 0.7491, 0.5379], ["O", 0.1404, 0.4508, 0.7143], ["Ga", 0.4527, 0.8473, 0.3785], ["Ga", 0.7235, 0.1377, 0.0676], ["O", 0.44, 0.3162, 0.3926], ["Al", 0.5923, 0.5004, 0.7398], ["Al", 0.3249, 0.3579, 0.3037], ["Al", 0.2897, 0.9604, 0.1652], ["Al", 0.1484, 0.576, 0.6323], ["O", 0.7658, 0.6613, 0.4602], ["N", 0.0915, 0.1966, 0.1365], ["Ga", 0.5754, 0.3459, 0.9183], ["N", 0.981, 0.8636, 0.9224], ["N", 0.3219, 0.1278, 0.9736], ["Ga", 0.0771, 0.2899, 0.2674], ["Al", 0.2387, 0.7845, 0.3622], ["N", 0.2508, 0.0724, 0.5055], ["O", 0.9328, 0.5831, 0.3125], ["N", 0.1044, 0.7166, 0.6887], ["O", 0.5872, 0.064, 0.0419], ["N", 0.3691, 0.7203, 0.4071], ["O", 0.4554, 0.6471, 0.1772], ["O", 0.4848, 0.9538, 0.4906], ["Ga", 0.583, 0.3857, 0.3708], ["Al", 0.4599, 0.3687, 0.5544], ["Ga", 0.2569, 0.1888, 0.6224], ["Ga", 0.8641, 0.9758, 0.9457], ["O", 0.7339, 0.9466, 0.8498], ["Ga", 0.374, 0.8711, 0.9134], ["Ga", 0.7375, 0.7522, 0.0726], ["Ga", 0.309, 0.4401, 0.7154], ["Ga", 0.356, 0.4248, 0.0091], ["N", 0.2833, 0.5005, 0.3461], ["O", 0.6632, 0.3865, 0.8015], ["O", 0.9269, 0.8052, 0.5052], ["N", 0.3694, 0.1001, 0.7045], ["O", 0.6209, 0.624, 0.8174], ["N", 0.2335, 0.9236, 0.8617], ["Ga", 0.1092, 0.5592, 0.3373], ["Al", 0.8476, 0.9085, 0.1984], ["Ga", 0.4967, 0.8015, 0.1418], ["O", 0.9969, 0.043, 0.527], ["O", 0.5559, 0.2651, 0.5983], ["O", 0.1486, 0.9661, 0.1041], ["O", 0.8179, 0.2752, 0.6344], ["Ga", 0.3089, 0.5992, 0.2247], ["N", 0.8641, 0.1277, 0.9962], ["Ga", 0.9798, 0.806, 0.7647], ["N", 0.4975, 0.4773, 0.9676], ["Ga", 0.9712, 0.728, 0.0256], ["Ga", 0.9119, 0.4668, 0.9585], ["Ga", 0.5223, 0.6342, 0.9391], ["N", 0.0799, 0.4436, 0.2242], ["Ga", 0.6297, 0.9236, 0.966], ["Ga", 0.5179, 0.1583, 0.7093], ["N", 0.6298, 0.4352, 0.232], ["Al", 0.1197, 0.9931, 0.4639], ["O", 0.4915, 0.9637, 0.8839], ["O", 0.8582, 0.4976, 0.8148], ["N", 0.2604, 0.5392, 0.0712], ["O", 0.2826, 0.3813, 0.8654], ["N", 0.5218, 0.5044, 0.4748], ["N", 0.584, 0.7648, 0.0139], ["O", 0.0719, 0.9303, 0.6966], ["Ga", 0.8312, 0.704, 0.3213], ["O", 0.4639, 0.4505, 0.6955], ["Ga", 0.8655, 0.9655, 0.4581], ["Ga", 0.3714, 0.5766, 0.4644], ["Ga", 0.9649, 0.2419, 0.0346], ["Ga", 0.2641, 0.1174, 0.3533], ["O", 0.6996, 0.5196, 0.6377], ["N", 0.8468, 0.7401, 0.7182], ["O", 0.6529, 0.2811, 0.0303], ["O", 0.7745, 0.9219, 0.5851], ["Al", 0.4734, 0.1034, 0.9516], ["Ga", 0.7818, 0.6456, 0.8183], ["O", 0.6996, 0.2959, 0.4224], ["Al", 0.7158, 0.3471, 0.1435], ["O", 0.1233, 0.044, 0.3247], ["O", 0.7112, 0.6752, 0.2104], ["Al", 0.0596, 0.0537, 0.1917], ["O", 0.9268, 0.3022, 0.3215], ["O", 0.791, 0.1045, 0.4393], ["O", 0.9233, 0.0281, 0.2242], ["Al", 0.1264, 0.8959, 0.9713], ["Ga", 0.1294, 0.3287, 0.8207], ["O", 0.8107, 0.8672, 0.3377], ["Ga", 0.362, 0.9856, 0.5896], ["O", 0.0909, 0.6074, 0.4919], ["N", 0.1386, 0.1773, 0.7409], ["Ga", 0.6106, 0.9236, 0.577], ["O", 0.8946, 0.0629, 0.7507], ["O", 0.6306, 0.7646, 0.5833], ["Ga", 0.254, 0.1968, 0.0957], ["O", 0.521, 0.2101, 0.8586], ["Ga", 0.5917, 0.5772, 0.2056], ["Ga", 0.9177, 0.4506, 0.232], ["Ga", 0.7032, 0.2015, 0.5564], ["O", 0.3316, 0.8482, 0.643], ["Ga", 0.256, 0.6649, 0.9836], ["N", 0.0448, 0.3605, 0.9534], ["O", 0.3281, 0.332, 0.1449], ["Ga", 0.6342, 0.6085, 0.5226], ["Al", 0.02, 0.0702, 0.6812], ["O", 0.1451, 0.7565, 0.0167], ["O", 0.3769, 0.7098, 0.9], ["O", 0.7386, 0.2114, 0.2095], ["Ga", 0.2035, 0.8409, 0.7215], ["O", 0.3046, 0.9018, 0.2998], ["N", 0.6384, 0.0688, 0.6533], ["N", 0.7627, 0.9125, 0.069], ["O", 0.3184, 0.3288, 0.5974], ["O", 0.3212, 0.1005, 0.2091], ["Ga", 0.1132, 0.4694, 0.0698]]}, "structure_after_r2scan": {"lattice_angstrom": [[12.085, -0.124, -0.038], [-0.124, 11.691, -0.358], [-0.038, -0.358, 11.752]], "sites_fractional": [["O", 0.9075, 0.7785, 0.1606], ["O", 0.2943, 0.5679, 0.6096], ["Al", 0.8049, 0.2193, 0.3473], ["N", 0.8653, 0.3859, 0.0978], ["O", 0.8182, 0.6693, 0.9661], ["Ga", 0.2635, 0.0863, 0.8315], ["O", 0.1812, 0.6842, 0.2687], ["O", 0.0085, 0.5779, 0.0252], ["O", 0.2132, 0.2703, 0.3464], ["Al", 0.7668, 0.0213, 0.723], ["O", 0.3657, 0.8633, 0.0754], ["Ga", 0.7887, 0.3962, 0.7095], ["O", 0.5444, 0.8844, 0.2632], ["Al", 0.7941, 0.7689, 0.5761], ["O", 0.1355, 0.8408, 0.4581], ["Al", 0.0481, 0.7416, 0.5302], ["O", 0.1472, 0.4532, 0.7184], ["Ga", 0.4531, 0.8506, 0.3744], ["Ga", 0.7292, 0.1315, 0.067], ["O", 0.4412, 0.3127, 0.3903], ["Al", 0.5949, 0.4927, 0.7305], ["Al", 0.3295, 0.3549, 0.3031], ["Al", 0.2879, 0.9552, 0.168], ["Al", 0.1494, 0.5747, 0.6317], ["O", 0.7478, 0.6717, 0.4548], ["N", 0.0937, 0.1937, 0.1357], ["Ga", 0.5852, 0.3506, 0.9266], ["N", 0.981, 0.8613, 0.9228], ["N", 0.3259, 0.1285, 0.9749], ["Ga", 0.0759, 0.2908, 0.271], ["Al", 0.2394, 0.787, 0.3671], ["N", 0.2491, 0.0702, 0.5052], ["O", 0.9107, 0.5905, 0.313], ["N", 0.097, 0.7154, 0.6827], ["O", 0.5877, 0.0673, 0.0388], ["N", 0.3713, 0.7183, 0.3971], ["O", 0.4593, 0.6516, 0.172], ["O", 0.4858, 0.9514, 0.4984], ["Ga", 0.5844, 0.3881, 0.3691], ["Al", 0.4561, 0.3638, 0.5502], ["Ga", 0.2581, 0.1882, 0.6273], ["Ga", 0.8652, 0.9711, 0.9488], ["O", 0.7354, 0.9497, 0.8467], ["Ga", 0.3719, 0.8685, 0.9102], ["Ga", 0.7334, 0.756, 0.0674], ["Ga", 0.3101, 0.4463, 0.716], ["Ga", 0.3605, 0.4281, 0.0162], ["N", 0.2947, 0.5007, 0.347], ["O", 0.6588, 0.383, 0.7984], ["O", 0.9239, 0.8042, 0.5061], ["N", 0.3695, 0.1022, 0.7058], ["O", 0.622, 0.6187, 0.8152], ["N", 0.2349, 0.9208, 0.8586], ["Ga", 0.139, 0.5485, 0.342], ["Al", 0.8458, 0.9128, 0.1999], ["Ga", 0.5006, 0.8042, 0.1381], ["O", 0.9972, 0.0435, 0.5279], ["O", 0.5496, 0.2626, 0.596], ["O", 0.151, 0.9601, 0.1038], ["O", 0.8132, 0.2683, 0.6313], ["Ga", 0.3245, 0.6108, 0.2376], ["N", 0.8674, 0.1265, 0.9958], ["Ga", 0.978, 0.8033, 0.7617], ["N", 0.5126, 0.487, 0.9972], ["Ga", 0.9665, 0.7284, 0.0228], ["Ga", 0.9148, 0.4612, 0.9631], ["Ga", 0.5208, 0.6394, 0.9302], ["N", 0.0798, 0.4448, 0.2292], ["Ga", 0.6285, 0.9257, 0.9584], ["Ga", 0.5165, 0.1629, 0.7119], ["N", 0.6321, 0.4339, 0.2322], ["Al", 0.1161, 0.9917, 0.4613], ["O", 0.488, 0.9612, 0.8783], ["O", 0.8596, 0.492, 0.8194], ["N", 0.264, 0.5423, 0.0786], ["O", 0.2906, 0.3896, 0.8683], ["N", 0.519, 0.504, 0.4834], ["N", 0.5834, 0.773, 0.0061], ["O", 0.0681, 0.9323, 0.7011], ["Ga", 0.8084, 0.7008, 0.311], ["O", 0.4617, 0.4522, 0.7001], ["Ga", 0.8621, 0.9669, 0.4609], ["Ga", 0.3773, 0.5815, 0.4721], ["Ga", 0.9667, 0.2438, 0.0386], ["Ga", 0.2601, 0.1204, 0.3571], ["O", 0.7042, 0.5138, 0.6347], ["N", 0.8459, 0.7337, 0.714], ["O", 0.6683, 0.2807, 0.0253], ["O", 0.772, 0.9254, 0.5862], ["Al", 0.4741, 0.105, 0.9524], ["Ga", 0.7822, 0.6409, 0.813], ["O", 0.6958, 0.297, 0.4234], ["Al", 0.7247, 0.344, 0.149], ["O", 0.123, 0.0413, 0.3235], ["O", 0.6971, 0.6684, 0.19], ["Al", 0.0601, 0.051, 0.1899], ["O", 0.9293, 0.3041, 0.3267], ["O", 0.7893, 0.1054, 0.439], ["O", 0.9262, 0.0321, 0.2276], ["Al", 0.1277, 0.8903, 0.9653], ["Ga", 0.1363, 0.3325, 0.8255], ["O", 0.8044, 0.8684, 0.3356], ["Ga", 0.3589, 0.9842, 0.5869], ["O", 0.0937, 0.597, 0.4887], ["N", 0.1437, 0.1779, 0.7448], ["Ga", 0.6081, 0.9222, 0.5879], ["O", 0.8967, 0.0733, 0.7498], ["O", 0.6263, 0.7656, 0.5999], ["Ga", 0.2534, 0.1933, 0.0984], ["O", 0.5158, 0.2166, 0.8651], ["Ga", 0.5813, 0.5537, 0.1587], ["Ga", 0.9219, 0.4558, 0.2374], ["Ga", 0.6947, 0.1982, 0.5518], ["O", 0.3174, 0.8452, 0.6271], ["Ga", 0.2639, 0.6655, 0.9914], ["N", 0.0497, 0.3614, 0.9566], ["O", 0.3329, 0.3324, 0.1458], ["Ga", 0.6314, 0.6107, 0.529], ["Al", 0.0212, 0.072, 0.6845], ["O", 0.1453, 0.7483, 0.9964], ["O", 0.3768, 0.702, 0.8945], ["O", 0.7424, 0.2095, 0.2117], ["Ga", 0.197, 0.8415, 0.7143], ["O", 0.3049, 0.9018, 0.3032], ["N", 0.6377, 0.0735, 0.6597], ["N", 0.7606, 0.9198, 0.0692], ["O", 0.3168, 0.3281, 0.5952], ["O", 0.3183, 0.1004, 0.2121], ["Ga", 0.1156, 0.4766, 0.0758]]}, "run_times": ["r²SCAN and HSE06 on the channel's crystal in our DFT code (4 atoms): 11 s on 16 vCPUs (Intel Xeon).", "melt, quench and vibrations of the glass with PET-MAD, 6 runs (129 atoms): 3,050 to 4,004 s each on 4 vCPUs (AMD EPYC).", "r²SCAN relaxation of the glass in our DFT code, 6 runs (129 atoms): 147 to 541 s each on 16 vCPUs (AMD EPYC, Intel Xeon).", "levels of the glass in our DFT code, once with HSE06 and twice with dielectric-dependent PBE0, 6 runs (129 atoms): 323 to 1,130 s each on 16 vCPUs (AMD EPYC, Intel Xeon).", "melt and quench of the insulator on the channel with PET-MAD, 10 runs (314 atoms): 800 to 1,915 s each on 16 vCPUs (AMD EPYC, Intel Xeon).", "r²SCAN relaxation of the stack in our DFT code, 10 runs (404 atoms): 433 to 1,512 s each on 16 vCPUs (Intel Xeon)."]}